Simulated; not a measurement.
{"formula": "Sr3VMnO7", "space_group": "I4/mmm", "property": "random alloy", "of": {"alloy": "Sr3(V1-xMnx)2O7", "x": 0.5}, "method": {"name": "r²SCAN+U (U = 1 eV on V and 1.7 eV on Mn) on a special quasirandom cell of 96 atoms, at 0 K and without the entropy of mixing; the gap is HSE06's without spin–orbit coupling, from that cell's highest filled level to its lowest empty one", "program": "The DFT code, and icet 4.0 for the arrangement", "known_error": "In our tests on 44 magnetic insulators of 3d metals, HSE06 missed the measured gap, mostly an edge of absorption, by 0.7 eV on average, and was usually too wide."}, "notes": ["The gap is that of one small arrangement, whose outermost levels may lie on a few atoms, so it can differ in a larger cell.", "In our tests two codes' mixing energies differed by up to 1.3 meV per atom, which here would be 0.03 eV in the interaction parameter.", "HSE06 can hold up the moments of an open d shell, and open a false gap in a compound that is really a metal, or make a real gap far too wide.", "r²SCAN+U can choose the wrong magnetic order for an end member, or give one to a crystal that really has none.", "The distances are means over each shared site's 6 nearest atoms.", "The formation energy is relative to fcc Sr (ferromagnetic in r²SCAN, unlike the real metal; the moments lower that metal by about 8 meV per Sr atom), V's fitted energy, Mn's fitted energy and O₂'s fitted energy."], "caution": "Some of these results are doubtful; see the notes after them.", "values": {"band_gap_eV": 2.0, "mixing_energy_meV_per_atom": -13.3, "interaction_parameter_eV_per_shared_site": -0.32, "formation_energy_eV_per_atom": -2.83, "net_spin_moment_μB_per_atom": null, "mean_sizes_of_spin_moments_in_atomic_spheres_μB": {"V": 0.14, "Mn": 3.1}, "density_g_per_cm3": 5.23, "volume_Å3_per_atom": 12.72, "volume_above_vegards_law_percent": 3.2, "mean_nearest_neighbour_distances_Å": {"V–O": 1.91, "Mn–O": 1.99}}, "structure": {"cell": {"a": 3.905, "c": 20.018}, "sites": [["Sr", "2a", 0, 0, 0], ["Sr", "4e", 0, 0, 0.1833], [{"V": 0.5, "Mn": 0.5}, "4e", 0, 0, 0.4028], ["O", "2b", 0, 0, 0.5], ["O", "4e", 0, 0, 0.3073], ["O", "8g", 0, 0.5, 0.0955]], "relaxed_in": "r²SCAN+U", "starting_structure": "one between the relaxed Sr3V2O7 and Sr3Mn2O7, both begun in the structure of Sr3V2O7, which is a measured one from the Crystallography Open Database"}, "ground_state": {"method": "r²SCAN+U", "program": "dft", "energy_above_hull_meV_per_atom": 65}, "notes_on_the_results": {"notes": ["Those differ slightly, which adds to the error of any difference between the runs, and can by itself fail a check.", "Among measured and predicted phases the hull is of Sr3V2O8 (R-3m), Sr4Mn2O7 (P2_1/c) and Sr2Mn2O5 (Pbam), and lies 78 meV per atom below the end members in this structure, from which the mixing energy is taken.", "The cell's spins were started in the antiferromagnetic order that was found for Sr3Mn2O7, with its ions' orbitals filled as in the end members. No other start was tried, so a lower state may exist, and a real alloy's spins may be disordered. The mixing energy is taken from each end member's own lowest state, which for Sr3V2O7 is antiferromagnetic.", "A U can give moments to a compound with one d electron that really has none, as it does the metal SrVO₃, and VO₂, whose ions really pair. An end member here has similarly small moments, so the alloy's values may share that doubt.", "The structure is the supercell's average, in Sr3V2O7's symmetry, and the atoms lie up to 0.24 Å from its sites. A learned potential took the relaxation's first steps, and DFT finished it.", "The cell's net moment of 0.02 μB per atom doesn't count as a value, since it may depend on this one arrangement, and on how its spins were started."]}, "run_times": {"this_property": ["The learned potential PET-OMat, first guess at the structure, which DFT may not use, 2 runs (12 atoms): 10 to 11 s each on 4 vCPUs (AMD EPYC).", "r²SCAN+U single point, 20 runs: from 7 s (12 atoms, 243 k-points, light settings) to 2.6 min (24 atoms, 160 k-points, spin-polarised) on 4 vCPUs, summing to 13 min.", "r²SCAN+U single point, 3 runs (24 atoms, 100 k-points, spin-polarised, light settings): 7 to 10 s each on 16 vCPUs (AMD EPYC), summing to 25 s.", "r²SCAN+U search for the lowest filling of the orbitals, 6 runs (spin-polarised, light settings): from 14 s to 29 min (both of those: 24 atoms, 15 k-points) on 4 vCPUs, summing to 54 min.", "r²SCAN+U relaxation, 2 runs (spin-polarised): 48 s (12 atoms, 256 k-points, 14 steps) and 75 s (24 atoms, 64 k-points, 7 steps) on 4 vCPUs.", "r²SCAN+U relaxation, 5 runs (24 atoms, spin-polarised): from 24 s (64 k-points, 3 steps) to 91 s (128 k-points, 2 steps) on 16 vCPUs, summing to 4.8 min.", "r²SCAN+U single point, 3 runs: from 9 s (12 atoms, 243 k-points, light settings) to 56 s (24 atoms, 36 k-points, spin-polarised) on 4 vCPUs, summing to 1.9 min.", "r²SCAN+U single point (24 atoms, 100 k-points, spin-polarised, light settings): 18 s on 16 vCPUs (AMD EPYC).", "r²SCAN+U single point with band energies, 2 runs (24 atoms, 189 k-points, spin-polarised): 38 s (bands at 12 k-points) and 97 s (bands at 100 k-points) on 4 vCPUs (Intel Xeon 6975P-C).", "r²SCAN+U single point, 12 runs (12 atoms, spin-polarised): from 10 s (72 k-points) to 22 s (243 k-points, light settings) on 4 vCPUs (AMD EPYC), summing to 2.8 min.", "r²SCAN+U single point, 12 runs (spin-polarised): from 10 s (24 atoms, 100 k-points, light settings) to 10 min (96 atoms, 48 k-points) on 16 vCPUs (AMD EPYC), summing to 13 min.", "r²SCAN+U relaxation, 3 runs (spin-polarised): from 13 s (12 atoms, 256 k-points, 6 steps) to 9.2 min (96 atoms, 18 k-points, 8 steps) on 16 vCPUs (AMD EPYC), summing to 9.7 min.", "r²SCAN+U single point with band energies, 5 runs (spin-polarised): from 16 s (24 atoms, 189 k-points, bands at 23 k-points) to 28 min (96 atoms, 48 k-points, bands at 108 k-points) on 16 vCPUs (AMD EPYC), summing to 38 min.", "The learned potential PET-OMat, relaxations of the shaken end members, with the choice of their supercell (96 atoms): 62 s on 4 vCPUs (AMD EPYC).", "icet and the learned potential PET-OMat, search for a special quasirandom structure, and its relaxation to start DFT from (96 atoms): 73 s on 4 vCPUs (AMD EPYC).", "r²SCAN+U relaxation, unconverged, 2 runs (96 atoms, 18 k-points, spin-polarised, 6 steps): 13 to 15 min each on 16 vCPUs (AMD EPYC).", "HSE06 single point with band energies (96 atoms, 8 k-points, bands at 3 k-points, spin-polarised): 9.5 min on 32 vCPUs (AMD EPYC).", "Together these used 35 vCPU-hours.", "Its runs, timed or not, include those on its pure end members."]}}